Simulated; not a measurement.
{"formula": "Y5PtTe4", "space_group": "I4/mmm", "property": "plasma frequency and Fermi velocity", "method": {"name": "r²SCAN+rVV10", "program": "The DFT code and BoltzTraP2 26.3.1", "known_error": "In our tests on 28 metals, its plasma frequencies missed the measured ones by 13% in the median and were mostly too high, most of all in the magnets Fe and FeSn, at 1.7 and 2.6 times the measured."}, "notes": ["BoltzTraP2 interpolated the bands from 1300 irreducible k-points. The sums over the Fermi surface are at 300 K, without spin–orbit coupling. The plasma frequency is Drude's, unscreened. All electrons are taken to have one mean free path λ, which isn't calculated. Correlations that make electrons heavier are left out."], "structure": {"cell": {"a": 4.252, "c": 30.949}, "sites": [["Y", "2a", 0, 0, 0], ["Y", "4e", 0, 0, 0.2096], ["Y", "4e", 0, 0, 0.4138], ["Pt", "2b", 0, 0, 0.5], ["Te", "4e", 0, 0, 0.1051], ["Te", "4e", 0, 0, 0.3092]], "relaxed_in": "r²SCAN+rVV10", "starting_structure": "a calculated one from the Alexandria database"}, "values": {"plasma_frequency_eV": 2.96, "rms_fermi_velocity_1e5_m_per_s": 4.53, "resistivity_times_mean_free_path_1e-16_ohm_m2": 27.8, "lowest_plasma_frequency_eV": 1.35, "highest_plasma_frequency_eV": 3.5, "resistivity_times_mean_free_path_along_best_axis_1e-16_ohm_m2": 20.6, "resistivity_times_mean_free_path_along_worst_axis_1e-16_ohm_m2": 95.5}, "ground_state": {"method": "r²SCAN+rVV10", "program": "dft", "energy_above_hull_meV_per_atom": 85, "magnetic_order": "none"}, "notes_on_the_results": {"notes": ["The plasma frequency is 3.50 eV in the ab plane and 1.35 along c, with a root mean square of 2.96. On their own k-mesh, these sums have 0.46 states per eV and atom at the Fermi level.", "The resistivity times λ is 20.6 × 10⁻¹⁶ Ω m² in the ab plane and 95.5 along c, with a harmonic mean of 27.8."]}, "run_times": {"this_property": ["r²SCAN+rVV10 single point with band energies, 9 runs (10 atoms, 243 k-points): from 10 s (bands at 35 k-points) to 37 s (bands at 1,300 k-points) on 16 vCPUs (AMD EPYC), summing to 3.3 min.", "BoltzTraP2, band interpolation and Boltzmann transport, 5 runs (10 atoms, 5 bands): from 3 s (35 irreducible k-points) to 10 s (1,300 irreducible k-points) on 4 vCPUs (AMD EPYC), summing to 25 s.", "Together these used 54 vCPU-minutes."]}}